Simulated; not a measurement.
{"formula": "WO3", "space_group": "Im-3", "property": "effective masses", "method": {"name": "r²SCAN without spin–orbit coupling or phonons, as the bare bands' conductivity masses, averaged over each edge's carriers at 300 K", "program": "The DFT code and BoltzTraP2 26.3.1", "known_error": "We have no test on bands as narrow as its holes', whose masses depend strongly on the functional, and whose real carriers often hop as small polarons, while in our tests the electrons' masses of 12 semiconductors were 8% off HSE06's."}, "notes": ["The distance to the next band is the least at one k-point, among the states within 0.1 eV of the edge.", "Spin–orbit coupling on its heavy atoms can change the masses markedly.", "Coordinates of k are in the reciprocal axes of the conventional cell.", "The remaining notes are on the crystal's structure and ground state.", "The gap in r²SCAN is typically 20 to 30% too narrow, by our tests.", "With spin–orbit coupling a gap in r²SCAN is usually too narrow, so it needn't be nearer the real one than the gap without."], "caution": "The crystal's structure or ground state is in some doubt; see the notes after the results.", "structure": {"cell": {"a": 7.476}, "sites": [["W", "8c", 0.25, 0.25, 0.25], ["O", "24g", 0, 0.2159, 0.2802]], "relaxed_in": "r²SCAN", "starting_structure": "a calculated one from the Materials Project"}, "values": {"electron_mass_mₑ": 0.3, "electron_density_of_states_mass_mₑ": 1.9, "effective_density_of_conduction_states_at_300_K_per_cm3": 6.5e+19, "conduction_bottom_at": "Γ", "distance_to_the_next_conduction_band_eV": 0.0, "hole_mass_mₑ": 4.1, "hole_density_of_states_mass_mₑ": 16, "effective_density_of_valence_states_at_300_K_per_cm3": 1.6e+21, "valence_top_at": "H", "distance_to_the_next_valence_band_eV": 0.0}, "measured": ["Measured on WO3 (P21/c): electron mass 0.9 m_e (298 K, approximate value)."], "ground_state": {"method": "r²SCAN", "program": "dft", "energy_above_hull_meV_per_atom": 41, "magnetic_order": "none"}, "notes_on_the_results": {"notes": ["The conduction band comes within 0.02 eV of its bottom at a point near k = (0.15, 0, 0) too.", "Three bands meet at the conduction bottom.", "The valence band comes within 0.02 eV of its top at a point near k = (0.15, 0, 0) too.", "Three bands meet at the valence top.", "The remaining notes are on the crystal's structure and ground state.", "The crystal lies 41 meV per atom above another structure of this formula, a measured one (COD 2106293) in space group P-1."]}, "run_times": {"this_property": ["r²SCAN single point with band energies, 2 runs (16 atoms, 4×4×4 k-mesh): 6 s (bands at 2 k-points) and 9 s (bands at 23 k-points) on 4 vCPUs (AMD EPYC).", "r²SCAN single point with band energies, 5 runs (16 atoms, 4×4×4 k-mesh): from 8 s (bands at 114 k-points) to 15 s (bands at 320 k-points) on 16 vCPUs (AMD EPYC), summing to 54 s.", "BoltzTraP2, band interpolation and Boltzmann transport (16 atoms, 7 bands, 612 irreducible k-points): 14 s on 4 vCPUs (Intel Xeon).", "Together these used 16 vCPU-minutes."]}}